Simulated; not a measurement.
{"formula": "Zr4Ni", "space_group": "P-1", "property": "orbital make-up of the electronic states", "method": {"name": "r²SCAN, with Löwdin's projections of the states", "program": "our DFT code", "known_error": "In our tests on 61 crystals, our DFT code and VASP agreed within 0.05 eV on a centre and 1 point on a share nine times in ten, but another choice of orbitals often changes a share by 10 to 60% of itself, and typically moves a centre by 0.1 eV, or by 0.3 for an early metal's d and 0.7 for a metal's p."}, "notes": ["Our DFT code projects the states on free atoms' orbitals, made orthogonal by Löwdin's method, and our own script averages over energy, so counts and shares are approximate.", "A shell's centre is the mean energy of the middle 80% of its filled states, over all its element's atoms, and its marks are the means around their 10% and 90% points. Its count includes its share of the bonds, so a formally empty shell has one too.", "Energies are from the Fermi level, and states are counted down to −12 eV, or −17 for Zr 4d. A shell may have gaps between its marks, so its centre is a mean and needn't be a level. Weight in a distant band can pull a mark far out, and the centre too.", "Densities of states are of both spins, and are converged to about 5%, except beside narrow peaks and in dips. Those at the Fermi level are averaged over about 0.1 eV, so beside a steep edge they take in its tail.", "The rest of the states lies in shells that aren't named, such as most elements' outer s, or in no orbital, as between the atoms. Most metals' empty p shells aren't projected on, so their neighbours' counts and shares take in part of that weight."], "structure": {"cell": {"a": 5.037, "b": 5.583, "c": 8.406, "alpha": 72.56, "beta": 85.79, "gamma": 65.8}, "sites": [["Zr", "2i", 0.081, 0.3695, 0.3708], ["Zr", "2i", 0.2041, 0.2092, 0.0037], ["Zr", "2i", 0.284, 0.8576, 0.7481], ["Zr", "2i", 0.3955, 0.7579, 0.3673], ["Ni", "2i", 0.3231, 0.6434, 0.0845]], "relaxed_in": "r²SCAN", "starting_structure": "a calculated one from the Alexandria database"}, "values": {"filled_shells": {"Zr 4d": {"electrons_per_atom": 3.1, "centre_eV": -1.52, "lower_mark_eV": -3.1, "upper_mark_eV": -0.3}, "Ni 3d": {"electrons_per_atom": 8.8, "centre_eV": -2.33, "lower_mark_eV": -3.1, "upper_mark_eV": -1.2}}, "states_at_the_fermi_level_per_eV_per_atom": 1.01, "mean_states_per_eV_per_atom_in_ranges_from_the_fermi_level": {"−1.5 to 0 eV": 1.17, "−0.3 to 0 eV": 1.23, "0 to 0.3 eV": 0.74, "0 to 1.5 eV": 1.09}, "shares_at_the_fermi_level_percent": {"Zr 4d": 77, "Ni 3d": 9, "the rest": 14}, "states_at_the_fermi_level_per_eV_per_atom_of_its_element": {"Zr 4d": 0.97, "Ni 3d": 0.43}}, "ground_state": {"method": "r²SCAN", "program": "our DFT code", "energy_above_hull_meV_per_atom": 48, "magnetic_order": "none"}, "notes_on_the_results": {"notes": ["Within 1.5 eV of the Fermi level the density of states, per eV and atom and averaged over about 0.1 eV, is highest (1.31) at +0.55 eV. Within 1.5 eV of the Fermi level it is lowest (0.67) at +0.20 eV."]}, "run_times": {"this_property": ["Our DFT code, r²SCAN single point with density of states (10 atoms, 280 k-points, 1,568-point k-mesh for the density of states): 66 s on 16 vCPUs (AMD EPYC)."]}}